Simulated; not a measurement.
{"formula": "Na4CdTl3", "space_group": "P-4m2", "property": "orbital make-up of the electronic states", "method": {"name": "r²SCAN, with Löwdin's projections of the states", "program": "our DFT code", "known_error": "In our tests on 61 crystals, our DFT code and VASP agreed within 0.05 eV on a centre and 1 point on a share nine times in ten, but another choice of orbitals often changes a share by 10 to 60% of itself, and typically moves a centre by 0.1 eV, or by 0.3 for an early metal's d and 0.7 for a metal's p."}, "notes": ["Our DFT code projects the states on free atoms' orbitals, made orthogonal by Löwdin's method, and our own script averages over energy, so counts and shares are approximate.", "A shell's centre is the mean energy of the middle 80% of its filled states, over all its element's atoms, and its marks are the means around their 10% and 90% points. Its count includes its share of the bonds, so a formally empty shell has one too.", "In our tests against measurement (in arXiv:1505.05245 and arXiv:2007.11150), r²SCAN put the d states of Zn and Cd 1.6 to 3.2 eV too high.", "Energies are from the Fermi level, and states are counted down to −17 eV. A shell may have gaps between its marks, so its centre is a mean and needn't be a level. Weight in a distant band can pull a mark far out, and the centre too.", "Densities of states are of both spins, and are converged to about 5%, except beside narrow peaks and in dips. Those at the Fermi level are averaged over about 0.1 eV, so beside a steep edge they take in its tail.", "The rest of the states lies in shells that aren't named, such as most elements' outer s, or in no orbital, as between the atoms. Most metals' empty p shells aren't projected on, so their neighbours' counts and shares take in part of that weight.", "These states are calculated without spin–orbit coupling, which would split Tl 6p."], "structure": {"cell": {"a": 5.213, "c": 7.506}, "sites": [["Na", "1a", 0, 0, 0], ["Na", "1c", 0.5, 0.5, 0.5], ["Na", "2g", 0, 0.5, 0.2496], ["Cd", "1b", 0.5, 0.5, 0], ["Tl", "1d", 0, 0, 0.5], ["Tl", "2g", 0, 0.5, 0.7563]], "relaxed_in": "r²SCAN", "starting_structure": "a calculated one from the Open Quantum Materials Database"}, "values": {"filled_shells": {"Cd 4d": {"electrons_per_atom": 10.0, "centre_eV": -9.07, "lower_mark_eV": -9.2, "upper_mark_eV": -9.0}, "Tl 6s": {"electrons_per_atom": 1.6, "centre_eV": -6.47, "lower_mark_eV": -8.3, "upper_mark_eV": -3.1}, "Tl 6p": {"electrons_per_atom": 2.5, "centre_eV": -1.9, "lower_mark_eV": -5.9, "upper_mark_eV": -0.4}}, "states_at_the_fermi_level_per_eV_per_atom": 0.24, "mean_states_per_eV_per_atom_in_ranges_from_the_fermi_level": {"−1.5 to 0 eV": 0.37, "−0.3 to 0 eV": 0.27, "0 to 0.3 eV": 0.24, "0 to 1.5 eV": 0.32}, "shares_at_the_fermi_level_percent": {"Tl 6p": 82, "Tl 6s": 4, "the rest": 14}, "states_at_the_fermi_level_per_eV_per_atom_of_its_element": {"Cd 4d": 0.006, "Tl 6s": 0.023, "Tl 6p": 0.52}}, "ground_state": {"method": "r²SCAN", "program": "our DFT code", "energy_above_hull_meV_per_atom": 0, "magnetic_order": "none"}, "notes_on_the_results": {"notes": ["Within 1.5 eV of the Fermi level the density of states, per eV and atom and averaged over about 0.1 eV, is highest (0.46) at +1.10 eV. Within 1.5 eV of the Fermi level it is lowest (0.21) at +0.50 eV."]}, "run_times": {"this_property": ["Our DFT code, r²SCAN single point with density of states (8 atoms, 245 k-points, 1,521-point k-mesh for the density of states): 20 s on 16 vCPUs (Intel Xeon)."]}}